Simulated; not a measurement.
{"formula": "La3Mn2Sb3O14", "space_group": "R-3m", "property": "electronic permittivity and Born charges", "method": {"name": "HSE06 perturbation theory, with the ions held, on the structure from r²SCAN+U (U = 1.7 eV on Mn), in its magnetic order", "program": "dft", "known_error": "In our tests of HSE06 on 15 magnetic insulators, beside four in which it gave no value or didn't finish, the electronic permittivity was typically 6% from the measured one, and no crystal's mean error was much over 10%, except in two compounds of Eu, whose values were 20 and 51% too high."}, "notes": ["The indices and the reflectance, at normal incidence, hold well below the gap and above the vibrations, and the polarisability is by Clausius and Mossotti's relation. A single permittivity is a mean over directions, and the single index and the reflectance follow from the mean electronic permittivity. The principal indices are listed lowest first, and the birefringence is their spread.", "Tensors have x along a and y in the plane of a and b, and a Born tensor is that of the atom at its site's listed position, with a row for each direction of the field. An element's sites are numbered in the structure's order.", "The values leave out spin–orbit coupling.", "The remaining notes are on the crystal's structure and ground state.", "In our tests on oxides of divalent Mn or Ni, the gap in r²SCAN with a U was mostly too narrow, by up to 1.8 eV.", "r²SCAN+U can choose the wrong magnetic order, or give one to a crystal that really has none."], "caution": "Some of these results are doubtful; see the notes after them.", "values": {"electronic_permittivity": 3.96, "refractive_index": 1.99, "principal_refractive_indices": [1.988, 1.988, 1.992], "birefringence": 0.004, "reflectance_below_the_gap": 0.11, "electronic_polarisability_Å3_per_formula_unit": 34.9, "electronic_permittivity_tensor": [[3.95, 0, 0], [0, 3.95, 0], [0, 0, 3.97]], "born_charges_e": [{"site": "La", "mean": 4.07, "tensor": [[3.78, 0, 0], [0, 4.4, -0.01], [0, 0.17, 4.03]]}, {"site": "Mn1", "mean": 2.51, "tensor": [[2.37, 0, 0], [0, 2.37, 0], [0, 0, 2.79]]}, {"site": "Mn2", "mean": 2.53, "tensor": [[2.65, 0, 0], [0, 2.65, 0], [0, 0, 2.29]]}, {"site": "Sb", "mean": 4.94, "tensor": [[5.08, 0, 0], [0, 5.15, 0.77], [0, 0.27, 4.61]]}, {"site": "O1", "mean": -2.54, "tensor": [[-2.6, 0, 0], [0, -2.6, 0], [0, 0, -2.42]]}, {"site": "O2", "mean": -2.29, "tensor": [[-2.13, -0.63, -0.13], [-0.63, -2.86, 0.07], [-0.11, 0.06, -1.86]]}, {"site": "O3", "mean": -2.21, "tensor": [[-2.06, -0.01, -0.05], [-0.01, -2.08, 0.03], [-0.09, 0.05, -2.5]]}]}, "structure": {"cell": {"a": 7.566, "c": 17.813}, "sites": [["La", "9d", 0.5, 0, 0.5], ["Mn", "3a", 0, 0, 0], ["Mn", "3b", 0, 0, 0.5], ["Sb", "9e", 0.5, 0, 0], ["O", "6c", 0, 0, 0.1131], ["O", "18h", 0.1312, 0.8688, 0.6852], ["O", "18h", 0.1472, 0.8528, 0.4415]], "relaxed_in": "r²SCAN+U (U = 1.7 eV on Mn)", "starting_structure": "a calculated one from the Materials Project"}, "ground_state": {"method": "r²SCAN+U", "program": "dft", "energy_above_hull_meV_per_atom": 0, "magnetic_order": "ferrimagnetic", "kind_of_order_is_decided_in_this_method": false}, "notes_on_the_results": {"notes": ["Those differ slightly, which adds to the error of any difference between the runs, and can by itself fail a check.", "The field's k-mesh was a little too coarse. So HSE06's response is corrected by half of the change that PBEsol+U shows from that mesh to a converged one, since HSE06's electronic permittivity changed by about that share in our tests. Uncorrected, the mean electronic permittivity is 3.93.", "The structure's stability wasn't tested in HSE06. In r²SCAN+U a vibration at Γ is imaginary, at 78i cm⁻¹.", "The remaining notes are on the crystal's structure and ground state.", "The magnetic order is undecided, since the lowest states are too close to rank with confidence."]}, "run_times": {"this_property": ["HSE06 single point (22 atoms, 16 k-points, spin-polarised): 29 s on 16 vCPUs (AMD EPYC).", "HSE06 DFPT permittivity and Born charges with their ground state (22 atoms, 16 k-points, spin-polarised): 9.1 min on 32 vCPUs (AMD EPYC).", "PBEsol+U single point (22 atoms, 3×3×3 k-mesh, spin-polarised): 12 s on 4 vCPUs (AMD EPYC).", "PBEsol+U single point (22 atoms, 5×5×5 k-mesh, spin-polarised): 25 s on 4 vCPUs (AMD EPYC).", "PBEsol+U single point with band energies (22 atoms, 5×5×5 k-mesh, bands at 33 k-points, spin-polarised): 18 s on 16 vCPUs (AMD EPYC).", "PBEsol+U single point with band energies (22 atoms, 5×5×5 k-mesh, bands at 4 k-points, spin-polarised): 23 s on 4 vCPUs (AMD EPYC).", "PBEsol+U DFPT permittivity and Born charges with their ground state (22 atoms, 16 k-points, spin-polarised): 59 s on 16 vCPUs (AMD EPYC).", "PBEsol+U DFPT permittivity and Born charges with their ground state (22 atoms, 80 k-points, further k-points of its own for the field's response, spin-polarised): 85 s on 16 vCPUs (AMD EPYC).", "Together these used 5.8 vCPU-hours."]}}